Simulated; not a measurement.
{"formula": "Na6CdO4", "space_group": "P4_2/nmc", "property": "lattice thermal conductivity", "of": {"temperature_K": 300}, "method": {"name": "the phonons' Boltzmann equation with three-phonon, four-phonon and isotope scattering, and wave-like tunnelling between branches, on forces from r²SCAN", "program": "The DFT code, phono3py 4.13 and FourPhonon 1.3, with our own scripts for the force constants", "known_error": "In our test of r²SCAN near 300 K on 44 crystals that are bonded in three dimensions, it lay typically 13% above single crystals' measured values and 50% above polycrystals', and one in ten was off by a factor of 2."}, "notes": ["The crystal is taken as perfectly ordered, and any mixing of its elements on one kind of site, as in a solid solution, would usually lower the conductivity, and greatly if their masses differ widely.", "The conductivity is a mean over directions, for the perfect lattice as it is at 0 K, whether or not that survives to this temperature.", "The force constants were fitted to the forces in 62 randomly displaced supercells, with Born charges found by perturbation theory with r²SCAN.", "The strongest bonds set the cubic forces' share, which says little of a loosely held atom.", "The carriers' medians are weighted by the heat that each mode carries, and that of the free path needn't be the product of the other two. These medians follow whichever modes still carry the heat, so more scattering can raise them.", "Branches are counted from the lowest at each wavevector.", "The phonons' mesh has 225 wavevectors, and a listed mode's share of the heat is that of all its equivalent wavevectors together. The modes nearest Γ also stand for the longer waves that the mesh misses, so their shares, and those of the lowest frequencies, depend on the mesh.", "Tunnelling between branches is in the conductivity, and is left out of the shares of the heat and of the medians.", "An element's sites are numbered in the order in which the structure lists them.", "Wavevectors q are in the reciprocal axes of the conventional cell.", "The remaining notes are on the crystal's structure and ground state.", "The gap of an oxide of Zn, Cd, In or tetravalent Sn in r²SCAN is often half the real one."], "caution": "The crystal's structure or ground state is in some doubt; see the notes after the results.", "values": {"conductivity_W_per_m_K": 3.4, "conductivity_by_axis_W_per_m_K": {"a": 3.5, "b": 3.5, "c": 3.3}, "isotopically_pure_conductivity_W_per_m_K": 3.5, "conductivity_in_100_nm_grains_W_per_m_K": 2.4, "frequency_below_which_heat_is_carried_in_100_nm_grains_cm-1": {"50%": 60, "90%": 210}, "percent_of_heat_by_the_lowest_three_branches_in_100_nm_grains": 68, "lattice_thermal_diffusivity_mm2_per_s": 1.4, "isochoric_heat_capacity_MJ_per_m3_K": 2.53, "heat_carriers": {"median_free_path_nm": 37, "median_speed_km_per_s": 2.9, "median_lifetime_ps": 11, "percent_of_heat_capacity_that_carries_half_the_heat": 0.5}, "frequency_below_which_heat_is_carried_cm-1": {"50%": 49, "90%": 171}, "percent_of_heat_by_frequency_cm-1": {"0 to 50": 52, "50 to 75": 25, "75 to 100": 8, "100 to 125": 2, "125 to 150": 2, "150 to 175": 2, "175 to 200": 2, "200 to 225": 2, "225 to 250": 2, "over 250": 3}, "percent_of_heat_by_branch": {"1": 32, "2": 25, "3": 21, "4": 3, "5": 4, "6": 1, "7 to 66": 14}, "modes_that_carry_the_most_heat": [{"branch": 1, "at": "q = (1/5, 0, 0)", "equivalent_wavevectors": 4, "frequency_cm-1": 27, "speed_km_per_s": 3.0, "lifetime_ps": 78, "percent_of_heat": 11.2}, {"branch": 2, "at": "q = (1/5, 0, 1/9)", "equivalent_wavevectors": 8, "frequency_cm-1": 35, "speed_km_per_s": 2.9, "lifetime_ps": 30, "percent_of_heat": 6.4}, {"branch": 3, "at": "q = (1/5, 0, 0)", "equivalent_wavevectors": 4, "frequency_cm-1": 49, "speed_km_per_s": 5.2, "lifetime_ps": 14, "percent_of_heat": 5.9}, {"branch": 1, "at": "q = (1/5, 0, 1/9)", "equivalent_wavevectors": 8, "frequency_cm-1": 34, "speed_km_per_s": 2.9, "lifetime_ps": 26, "percent_of_heat": 5.3}, {"branch": 3, "at": "q = (1/5, 0, 1/9)", "equivalent_wavevectors": 8, "frequency_cm-1": 60, "speed_km_per_s": 4.8, "lifetime_ps": 7.7, "percent_of_heat": 4.4}, {"branch": 2, "at": "q = (1/5, 0, 0)", "equivalent_wavevectors": 4, "frequency_cm-1": 28, "speed_km_per_s": 3.1, "lifetime_ps": 24, "percent_of_heat": 3.8}, {"branch": 3, "at": "q = (0, 0, 1/9)", "equivalent_wavevectors": 2, "frequency_cm-1": 37, "speed_km_per_s": 5.2, "lifetime_ps": 25, "percent_of_heat": 3.6}, {"branch": 1, "at": "q = (1/5, 1/5, 1/9)", "equivalent_wavevectors": 8, "frequency_cm-1": 44, "speed_km_per_s": 2.8, "lifetime_ps": 17, "percent_of_heat": 3.1}], "heat_capacity_weighted_anharmonic_linewidth_percent_of_frequency": 4.0, "cubic_forces_at_classical_thermal_displacements_percent_of_harmonic": 25, "four_phonon_percent_of_heat_carrying_phonons_scattering": 6, "tunnelling_percent_of_conductivity": 13}, "structure": {"origin_choice": 2, "cell": {"a": 7.598, "c": 5.471}, "sites": [["Na", "4d", 0.25, 0.25, 0.187], ["Na", "8f", 0.5345, 0.4655, 0.25], ["Cd", "2a", 0.75, 0.25, 0.75], ["O", "8g", 0.25, 0.0083, 0.449]], "relaxed_in": "r²SCAN", "starting_structure": "a calculated one from the Alexandria database"}, "ground_state": {"method": "r²SCAN", "program": "dft", "energy_above_hull_meV_per_atom": 0, "magnetic_order": "none"}, "notes_on_the_results": {"notes": ["The conductivity would be 6% higher without four-phonon scattering, and unchanged in the relaxation-time approximation.", "Our own correction for the longest sound waves, which phono3py's mesh samples poorly, gives 18% of the conductivity.", "The grains' walls are taken to scatter every phonon. The conductivity in grains includes 0.46 W/(m K) of tunnelling, which was calculated again with the walls' scattering added to the modes' widths.", "Tunnelling isn't calculated again for the mean values without four-phonon scattering and with one isotope of each element, but is held at 0.46 W/(m K).", "By the fitted force constants, the lowest optical mode at Γ is 87 cm⁻¹, moving the atoms mostly along c, with 96% of its kinetic energy on Cd; and the lowest mode of the waves that double the cell, at X, is 63 cm⁻¹, moving the atoms mostly perpendicular to c, with 49% of its kinetic energy on Cd, 35% on Na (28% on Na2) and 16% on O. A mode can be low because its atoms are heavy, so these shares needn't show which atom is held most loosely.", "A separate calculation of its harmonic spectrum, by frozen waves, found no imaginary mode at its own wavevectors.", "The remaining notes are on the crystal's structure and ground state.", "Learned potentials relaxed some other structures of this formula and put them higher, and DFT didn't calculate them, so one may still be lower."]}, "run_times": {"this_property": ["Drawing of randomly displaced supercells: 2 s on 4 vCPUs (Intel Xeon).", "r²SCAN single point, 66 runs: from 6 s (66 atoms, 6 k-points) to 88 s (110 atoms, 12 k-points) on 16 vCPUs, summing to 30 min.", "r²SCAN DFPT permittivity and Born charges with their ground state (22 atoms, 48 k-points, further k-points of its own for the field's response): 70 s on 16 vCPUs (Intel Xeon).", "phono3py and FourPhonon, phonon Boltzmann transport with three-phonon scattering and randomly sampled four-phonon processes, after a fit of force constants to given forces (22 atoms, 225 three-phonon q-points): 2.1 min on 16 vCPUs (Intel Xeon).", "Together these used 9.0 vCPU-hours."]}}